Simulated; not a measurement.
{"formula": "V4O5F7", "space_group": "P1", "property": "refractive index and optical absorption", "method": {"name": "r²SCAN+U by independent particles, moved to HSE06's gap, without excitons, local fields, phonons or spin–orbit coupling", "program": "dft", "known_error": "We have no test on magnets, and in our tests on 54 other crystals with direct gaps over 1.2 eV, it missed the refractive index measured below the gap by 3% on average."}, "notes": ["The onsets share the error of HSE06's gap. In our tests on seven magnetic oxides of Ti or V, HSE06's gap was 0.9 to 2.2 eV wider than the measured one.", "Coordinates of k are in the reciprocal axes of the conventional cell.", "The remaining notes are on the crystal's structure and ground state.", "In our tests on five chlorides and bromides, the gap in r²SCAN with a U was up to 1.5 eV too narrow. We have tested no fluoride, whose gap may be several eV too narrow.", "r²SCAN+U can choose the wrong magnetic order, or give one to a crystal that really has none.", "A U can give moments to a compound with one d electron that really has none, as it does the metal SrVO₃, and VO₂, whose ions really pair."], "caution": "Some of these results are doubtful; see the notes after them.", "values": {"refractive_index_at_long_wavelengths": 1.92, "electronic_permittivity": 3.68, "refractive_index_at_589_nm": 2.01, "refractive_index_at_589_nm_by_polarisation": {"at 43° from a": 1.69, "at 27° from c": 2.05, "at 47° from b": 2.25}, "birefringence_at_long_wavelengths": 0.492, "birefringence_at_589_nm": 0.551, "abbe_number": 9.4, "onset_of_direct_absorption_at_1_per_μm_eV": 2.84, "onset_above_band_gap_eV": 0.0, "onset_of_direct_absorption_at_10_per_μm_eV": 2.95, "direct_absorption_at_589_nm_per_μm": 0, "efficiency_of_an_ideal_solar_cell_0.5_μm_thick_by_direct_absorption_percent": 6.4}, "structure": {"cell": {"a": 5.159, "b": 5.334, "c": 7.263, "alpha": 91.86, "beta": 89.89, "gamma": 89.82}, "sites": [["V", "1a", 0, 0, 0], ["V", "1a", 0.0769, 0.0766, 0.498], ["V", "1a", 0.4835, 0.5096, 0.9906], ["V", "1a", 0.564, 0.5851, 0.5148], ["O", "1a", 0.2548, 0.3188, 0.0437], ["O", "1a", 0.3182, 0.2582, 0.4625], ["O", "1a", 0.4469, 0.5431, 0.764], ["O", "1a", 0.7501, 0.8244, 0.5457], ["O", "1a", 0.8165, 0.7608, 0.9689], ["F", "1a", 0.1412, 0.0232, 0.756], ["F", "1a", 0.2463, 0.7557, 0.4488], ["F", "1a", 0.3173, 0.818, 0.063], ["F", "1a", 0.622, 0.5334, 0.2497], ["F", "1a", 0.75, 0.2627, 0.953], ["F", "1a", 0.8212, 0.3281, 0.5641], ["F", "1a", 0.9265, 0.0624, 0.2562]], "relaxed_in": "r²SCAN+U (U = 1 eV on V)", "starting_structure": "a calculated one from the Materials Project"}, "ground_state": {"method": "r²SCAN+U", "program": "dft", "energy_above_hull_meV_per_atom": 28, "magnetic_order": "ferrimagnetic", "kind_of_order_is_decided_in_this_method": false}, "notes_on_the_results": {"notes": ["Every transition is moved up by 1.43 eV, which makes the least direct gap 2.84 eV, as in HSE06. That is also its band gap.", "The transition across r²SCAN+U's least direct gap, at a point near k = (0.23, −0.24, 0.51), is weak: its Kane energy 2|p|²/m is 0.16 eV, as a mean over polarisations. No transition at that point up to 3.0 eV higher has a mean Kane energy of 1 eV.", "Some polarisation reaches 1 per μm at 2.84 eV, and at 4.53 eV all of them do, a spread of 1.69 eV. The first polarisation lies at 5° from c and the last at 34° from a, 77° apart. In between, the strongest absorption falls back to 0.81 per μm, at 4.39 eV.", "Up to 10 eV, the mean ε₂, smoothed by 0.1 eV, has peaks of 1.9 at 3.0 eV, 6.1 at 6.4 eV and 4.0 at 7.7 eV.", "Sunlight (AM1.5G) offers 2.8 mA/cm² above the band gap of 2.84 eV, of which a film 500 nm thick on a mirror, with no reflection at its front, absorbs 2.7. With only the radiative loss of a perfect absorber with that gap, a film's efficiency would be 6.4%. That is as uncertain as the absorption near the edge.", "The shift exceeds the gap that it corrects, so the strength of the absorption near the edge is uncertain. Where that absorption is strong, the index is uncertain too, even at long wavelengths. In a magnet one shift for all transitions is crude, and those within an ion's own shell, which colour many such crystals, are missing.", "The remaining notes are on the crystal's structure and ground state.", "Another structure of this formula, one from the Materials Project in space group P1 too but with its atoms arranged differently, lies 23 meV per atom below the crystal.", "The magnetic order is undecided, since the lowest states are too close to rank with confidence.", "The gap depends on the order: in r²SCAN+U and on the same k-points, another state, with opposed spins and no net moment, has a gap that is 0.07 eV wider."]}, "run_times": {"this_property": ["HSE06 single point with band energies (16 atoms, 32 k-points, bands at 1 k-point, spin-polarised): 32 s on 16 vCPUs (AMD EPYC).", "r²SCAN+U single point with independent-particle optics (16 atoms, 192 k-points, 131 bands, k·p interpolation between the k-points, spin-polarised): 2.4 min on 16 vCPUs (Intel Xeon).", "r²SCAN+U single point with independent-particle optics (16 atoms, 192 k-points, 1 k-point for the optics, 41 empty bands, spin-polarised): 63 s on 16 vCPUs (AMD EPYC).", "Together these used 63 vCPU-minutes."]}}